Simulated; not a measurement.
{"subject": "Diffusion of one Ta adatom on monolayer WSe₂ under 1.5% of biaxial tension", "series": ["Adatoms on monolayer WSe₂ under 1.5% of biaxial tension, in which the adatom changes", "Ta adatoms on monolayer WSe₂, under strain, in which the biaxial strain changes"], "substrate": "The cell has W₁₆Se₃₂ and one adatom, in 13.40 × 13.40 Å at 60°, and is 18.8 Å high. The sheet is free-standing, with no atom held, and its unstrained r²SCAN+rVV10 lattice constant is 3.299 Å. The clean slab was relaxed in each semilocal method, also from one random shake, which found nothing lower by over 0.02 eV.", "method": {"r²SCAN+rVV10": "Plane-wave PAW in the DFT code, with a cutoff of 450 eV (the middle of a smooth one), 2 × 2 k-points centred on Γ, Gaussian smearing of 0.01 eV extrapolated to zero, and a dipole correction. Spin is collinear, with a free moment. Each site and saddle is converged to 0.03 eV/Å on DFT's own forces, and each saddle's DFT curvature along its path is negative or nearly zero, unless a doubt says otherwise. Forces had an SCF tolerance of 1e-6 eV an atom, which is looser than the default. Each energy had the default, and the program's search for lower electronic states.", "rev-vdW-DF2": "Converged in the same way at its own lattice constant (+0.2%), with a cutoff of 420 eV. Its points began at r²SCAN+rVV10's, and it had no search of its own for other sites or paths.", "PBEsol": "Converged in the same way at its own lattice constant (-0.9%), with a cutoff of 420 eV. Its points began at r²SCAN+rVV10's, and it had no search of its own for other sites or paths.", "HSE06+D3(BJ)": "Single points on r²SCAN+rVV10's structures, at 420 eV, with the search for lower electronic states. D3 has its published weights, under which its coefficients can jump along a path, so the barriers are HSE06's without it. Only each route's highest saddle was repeated.", "search": "The learned potential PET-MAD-S v1.6.0 and then PET-OMat-S v1.0.0, corrected to this case's 34 r²SCAN+rVV10 points, proposed the structures. From 7 unlike places it found 2 sites and traced 2 paths between sites. Exchange with the surface's atoms isn't covered. Every energy here is DFT's, but which sites a saddle joins, and the stability of each point in other directions, rest on that corrected potential.", "left_out": "The energies have no zero-point or thermal part, and no spin–orbit coupling. The cell is neutral, and the surface has no defects but those named."}, "known_errors": ["Against 87 measured barriers on flat faces, mostly of metals, r²SCAN+rVV10's median error is 26% (0.08 eV), more often too high than too low, which misses our mark of 20%. Between cases that share an adatom or a substrate and differ by over 0.1 eV, it has the right order in 169 of 186 pairs, with a mean error of 47% of the mean difference. The measurements have errors too, and those of different laboratories sometimes differ severalfold. Only 9 of them aren't on metals (Ge(001), Si(001), TiO2(110), graphene), and there the median error is 31% (0.09 eV), or 26% in PBEsol.", "Against 26 measured adsorption energies of metal atoms, nearly all on metals, r²SCAN+rVV10's median error is 26% (0.53 eV; always guessing the measured median gives 15%), and it binds too strongly in 21. That misses our mark of 10%.", "A harder search from other starts, begun on another potential, was made for 10 random cases of this sort. It changed 1 of 8 barriers by over 0.03 eV (+0.03 eV), and 1 more had a value in only one of the searches. Rearranged structures are only met by chance, and it met one over 0.1 eV below the usual search's lowest in none of those cases. In one its lowest site was 0.4 eV (15%) higher.", "In 5 random cases on sheets, a wider cell changed barriers by a mean of 0.01 eV (2% of their mean size) and at most 0.02 eV, and adsorption energies by a mean of 0.03 eV (1% of their mean size) and at most 0.08 eV. In 1 case the larger cell gave no barrier."], "meanings": "An adsorption energy is from the clean slab and the free atom, and is negative where the atom binds. A barrier for hopping is the highest saddle on the lowest route that was found from the adatom's lowest site to a copy of it, less that site's energy. A structure counts as rearranged, and not as a site, if an atom of the slab has left its place, or if the adatom lies over 2 Å below where it would touch the slab from above (by covalent radii).", "doubts": ["Some of these results are doubtful; see the notes after them."], "energies_eV": {"barrier for hopping, in the easiest direction": {"r²SCAN+rVV10": 0.66, "HSE06": 0.631}, "adsorption energy": {"r²SCAN+rVV10": -2.061, "HSE06+D3(BJ)": -2.051}, "adsorption energy in the rearranged structure": {"r²SCAN+rVV10": -4.214}}, "agreement_between_methods": ["The barrier for hopping spans 0.155 eV among these 4 methods, or 22% of their mean size.", "The adsorption energy spans 0.521 eV among these 4 methods, or 25% of their mean size.", "They agree on the sign of each energy that more than one of them gives."], "routes_in_r²SCAN+rVV10": {"barrier for hopping, in the easiest direction": "Routes of this height span the whole plane. On the corrected potential one of them has 1 move, of 3.4 Å, and advances by (-3.4, 0.0) Å."}, "sites_and_saddles_in_r²SCAN+rVV10": {"lowest site": {"place": "the site above W", "nearest_neighbours_A": "3 Se at 2.53, 1 W at 3.17", "height_over_the_clean_slab's_outermost_atom_A": 1.58, "most_displaced_atom_of_the_slab": "Se, by 0.12 Å", "adatom's_Bader_charge_e": 0.73, "adatom's_Hirshfeld_moment_muB": 3.01, "cell's_moment_muB": 5.0, "highest_filled_and_lowest_empty_level_at_the_sampled_k_points_from_the_vacuum_eV": {"r²SCAN+rVV10": [-4.3, -3.74], "HSE06+D3(BJ)": [-4.34, -3.43]}, "atoms_around_the_adatom_A": "Ta 0.00 0.00 0.00; Se -1.75 1.01 -1.51; Se 1.76 1.01 -1.51; Se 0.00 -2.03 -1.51; W 0.00 0.00 -3.17; Se -3.36 -1.94 -1.57; Se 0.00 3.88 -1.57; Se 3.36 -1.94 -1.57"}, "saddle of the hop": {"energy_over_the_lowest_site_eV": 0.66, "place": "0.5 Å from a hexagon's centre", "nearest_neighbours_A": "2 Se at 2.55, 1 Se at 3.02", "height_over_the_clean_slab's_outermost_atom_A": 1.85, "most_displaced_atom_of_the_slab": "Se, by 0.06 Å", "adatom's_Bader_charge_e": 0.61, "adatom's_Hirshfeld_moment_muB": 3.49, "cell's_moment_muB": 5.0, "highest_filled_and_lowest_empty_level_at_the_sampled_k_points_from_the_vacuum_eV": {"r²SCAN+rVV10": [-4.0, -3.68], "HSE06+D3(BJ)": [-4.03, -3.45]}, "adatom's_rough_share_of_the_motion_along_the_path": 0.95, "atoms_around_the_adatom_A": "Ta 0.00 0.00 0.00; Se -1.23 -1.28 -1.84; Se 0.50 1.71 -1.83; Se 2.10 -1.21 -1.81; W -1.23 0.71 -3.49; Se -2.89 1.67 -1.82; W 0.46 -2.21 -3.49; W 2.14 0.71 -3.49"}, "rearranged structure": {"energy_over_the_lowest_site_eV": -2.153, "nearest_neighbours_A": "1 Se at 2.37, 2 W at 2.58, 1 Se at 2.64, 1 Se at 2.65, 1 Se at 2.68, 1 W at 3.07", "height_over_the_clean_slab's_outermost_atom_A": -0.32, "most_displaced_atom_of_the_slab": "Se, by 1.52 Å, with its neighbours 1 Ta at 2.37 Å", "adatom's_Bader_charge_e": 1.32, "adatom's_Hirshfeld_moment_muB": 0.01, "cell's_moment_muB": 1.0, "highest_filled_and_lowest_empty_level_at_the_sampled_k_points_from_the_vacuum_eV": {"r²SCAN+rVV10": [-4.71, -4.27]}, "atoms_around_the_adatom_A": "Ta 0.00 0.00 0.00; Se -1.52 -0.88 1.59; W 1.22 -1.71 -1.49; W -0.87 1.91 -1.49; Se 0.92 2.45 0.34; Se 2.59 -0.44 0.35; Se -0.72 -0.41 -2.55; W -2.50 -1.45 -1.04; W 2.60 1.50 -1.36; Se -2.51 2.55 0.29; Se 0.96 -3.45 0.29; Se 0.97 2.50 -3.09; Se 2.65 -0.42 -3.09"}}, "clean_surface": {"band_edges_on_a_Γ_centred_3x3_mesh_from_the_vacuum_eV": {"r²SCAN+rVV10": [-5.41, -3.9], "HSE06+D3(BJ)": [-5.54, -3.71]}, "the_same_at_the_k_points_of_the_adatom's_runs,_which_can_miss_the_edges": {"r²SCAN+rVV10": [-5.55, -3.66], "HSE06+D3(BJ)": [-5.73, -3.45]}}, "free_atom": {"moment_muB": {"r²SCAN+rVV10": 3.0, "rev-vdW-DF2": 3.0, "PBEsol": 3.0, "HSE06+D3(BJ)": 3.0}}, "notes_on_the_results": {"doubts": ["The search met a structure in which the atom has gone beneath the surface, or displaced or reacted with its atoms, and which is 2.15 eV lower in r²SCAN+rVV10. So any barriers are those of a metastable adatom, and the barrier to that structure, which wasn't calculated, may be lower.", "In r²SCAN+rVV10 a path between sites that is lower than the hop leads down into a rearranged structure, on the corrected potential. It wasn't counted as a hop, so the atom may well sink or react before it hops, and no rates are given."]}, "run_times": ["r²SCAN+rVV10 scan of a sheet's lattice constant in the DFT code (3 atoms): 15 s on 8 vCPUs (AMD EPYC).", "r²SCAN+rVV10 relaxation of a clean slab (48 atoms): 191 s on 16 vCPUs (AMD EPYC).", "search for sites and paths on the learned potential PET-MAD-S v1.6.0 (49 atoms): 116 s on 8 vCPUs (AMD EPYC).", "r²SCAN+rVV10 single points that steer the search in the DFT code, 6 runs (49 atoms): 12 to 36 s each on one H100.", "search for sites and paths on the learned potential PET-MAD-S v1.6.0, corrected to the DFT points so far, 2 runs (49 atoms): 172 to 273 s each on 8 vCPUs (AMD EPYC, Intel Xeon).", "r²SCAN+rVV10 points that settle a minimum, and its search for lower states, in the DFT code, 2 runs (49 atoms): 41 to 60 s each on one H100.", "r²SCAN+rVV10 points that settle a saddle, and its search for lower states, in the DFT code, 2 runs (49 atoms): 56 to 178 s each on one H100.", "search for sites and paths on the learned potential PET-OMat-S v1.0.0, corrected to the DFT points so far, 2 runs (49 atoms): 114 to 132 s each on 8 vCPUs (AMD EPYC, Intel Xeon).", "r²SCAN+rVV10 single point of a clean slab, with the search for lower states, in the DFT code (48 atoms): 185 s on 16 vCPUs (AMD EPYC).", "r²SCAN+rVV10 states of a free atom in the DFT code (1 atoms): 49 s on 8 vCPUs (AMD EPYC).", "r²SCAN+rVV10 single point of a clean slab, for its band edges, in the DFT code (48 atoms): 9 s on one H200.", "r²SCAN+rVV10 single points for the adatom's vibrations in the DFT code, 2 runs (49 atoms): 25 to 26 s each on one H100.", "rev-vdW-DF2 scan of a sheet's lattice constant in the DFT code (3 atoms): 22 s on 8 vCPUs (AMD EPYC).", "rev-vdW-DF2 relaxation of a clean slab, 2 runs (48 atoms): 12 to 68 s each on 16 vCPUs (AMD EPYC).", "rev-vdW-DF2 single point of a clean slab, with the search for lower states, in the DFT code (48 atoms): 46 s on 16 vCPUs (AMD EPYC).", "rev-vdW-DF2 states of a free atom in the DFT code (1 atoms): 31 s on 8 vCPUs (AMD EPYC).", "rev-vdW-DF2 points that settle a minimum, and its search for lower states, in the DFT code (49 atoms): 28 s on one H100.", "rev-vdW-DF2 points that settle a saddle, and its search for lower states, in the DFT code (49 atoms): 45 s on one H100.", "PBEsol scan of a sheet's lattice constant in the DFT code (3 atoms): 18 s on 8 vCPUs (AMD EPYC).", "PBEsol relaxation of a clean slab, 2 runs (48 atoms): 9 to 96 s each on 16 vCPUs (AMD EPYC).", "PBEsol single point of a clean slab, with the search for lower states, in the DFT code (48 atoms): 49 s on 16 vCPUs (AMD EPYC).", "PBEsol states of a free atom in the DFT code (1 atoms): 16 s on 8 vCPUs (AMD EPYC).", "PBEsol points that settle a minimum, and its search for lower states, in the DFT code (49 atoms): 31 s on one H100.", "PBEsol points that settle a saddle, and its search for lower states, in the DFT code (49 atoms): 62 s on one H100.", "HSE06+D3(BJ) single point of a clean slab, with the search for lower states, in the DFT code (48 atoms): 47 s on one H200.", "HSE06+D3(BJ) states of a free atom in the DFT code (1 atoms): 51 s on 8 vCPUs (AMD EPYC).", "HSE06+D3(BJ) single point of a clean slab, for its band edges, in the DFT code (48 atoms): 10 s on one H200.", "HSE06+D3(BJ) single points, with the search for lower states, in the DFT code (49 atoms): 95 s on one H100."]}